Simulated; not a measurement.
{"formula": "TiPd", "space_group": "Pmma", "property": "relaxed structure and ground state", "method": {"name": "optB86b-vdW", "program": "VASP 6.6.1", "in_general": "The crystal is relaxed with density functional theory in VASP, a plane-wave PAW code, using optB86b-vdW, a nonlocal van der Waals functional, with spin. DFT starts from a learned potential's guess (PET-MAD or PET-OMat) where that lies near the starting structure, and from the starting structure too where the guess goes far. A few collinear magnetic orders are tried wherever a moment survives, and the relaxation keeps the starting symmetry unless such an order lowers it. All this is at 0 K, for perfectly ordered crystals, without zero-point energy, spin–orbit coupling or a Hubbard U. VASP gives the energies, forces and stresses, and our own optimiser moves the atoms and the cell, with the stress corrected for the finite cutoff."}, "values": {"volume_Å3_per_atom": 15.35, "density_g_per_cm3": 8.35, "formation_energy_eV_per_atom": -0.558, "band_gap_eV": 0.0, "magnetic_order": "none"}, "structure": {"cell": {"a": 4.557, "b": 2.773, "c": 4.859}, "sites": [["Ti", "2e", 0.25, 0, 0.2015], ["Pd", "2f", 0.25, 0.5, 0.6881]], "relaxed_in": "optB86b-vdW", "starting_structure": "a calculated one from the Materials Project", "before_relaxation": {"space_group": "Pmma", "cell": {"a": 4.57, "b": 2.775, "c": 4.876}, "sites": [["Ti", "2e", 0.25, 0, 0.2025], ["Pd", "2f", 0.25, 0.5, 0.6866]]}}, "notes_on_the_results": {"notes": ["Relaxed TiPd: space group Pmma, 4 atoms in the primitive cell, 15.35 Å³ per atom, 8.35 g/cm³", "Neighbours: Ti has 8 Pd (4 at 2.72, 2 at 2.74 and 2 at 2.85 Å) and 4 Ti (2 at 2.77 and 2 at 3.00 Å) [anticuboctahedron]. Pd has 8 Ti (4 at 2.72, 2 at 2.74 and 2 at 2.85 Å) and 4 Pd (2 at 2.77 and 2 at 2.92 Å) [anticuboctahedron].", "Formation energy: −0.558 eV per atom, from ω-Ti (space group P6/mmm; optB86b-vdW puts this form 11 meV per atom lower than hcp Ti) and fcc Pd (space group Fm-3m, ferromagnetic in optB86b-vdW, unlike the real metal).", "Magnetism: no moments. No lower state came from starting with parallel or opposed spins. The first, coarse run had moments, which died in the relaxation.", "Band gap (optB86b-vdW): none, so it is a metal. The density of states at the Fermi level, averaged over about 0.1 eV, is 1.14 per eV per atom."]}, "run_times": {"this_calculation": ["VASP, optB86b-vdW single point, 9 runs (light settings): from 37 s (4 atoms, 400 k-points) to 2.2 min (8 atoms, 192 k-points, spin-polarised) on 16 vCPUs, summing to 9.8 min.", "The learned potential PET-OMat, finite-difference Hessian to precondition DFT's relaxation, 3 runs (4 atoms): 7 to 10 s each on 4 vCPUs (AMD EPYC), summing to 26 s.", "VASP, optB86b-vdW relaxation, 3 runs (4 atoms, 3 steps): from 2.3 min (320 k-points, spin-polarised) to 4.3 min (1,792 k-points) on 16 vCPUs (Intel Xeon), summing to 8.9 min.", "VASP, optB86b-vdW single point with band energies (4 atoms, 672 k-points, bands at 307 k-points): 1.9 min on 16 vCPUs (Intel Xeon).", "Together these used 5.5 vCPU-hours."]}}